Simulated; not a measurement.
{"formula": "Ta6MoFe", "space_group": "I4/mmm", "property": "plasma frequency and Fermi velocity", "method": {"name": "r²SCAN", "program": "The DFT code and BoltzTraP2 26.3.1", "known_error": "In our tests on 28 metals, its plasma frequencies missed the measured ones by 13% in the median and were mostly too high, most of all in the magnets Fe and FeSn, at 1.7 and 2.6 times the measured."}, "notes": ["BoltzTraP2 interpolated the bands from 872 irreducible k-points. The sums over the Fermi surface are at 300 K, without spin–orbit coupling. The plasma frequency is Drude's, unscreened. All electrons are taken to have one mean free path λ, which isn't calculated. Correlations that make electrons heavier are left out.", "These are the figures of the magnetic order that is given, and can change much with that order.", "The remaining notes are on the crystal's structure and ground state.", "r²SCAN puts the magnetic metals Cr, Fe and Co too low in energy beside many of their compounds, so one that has been made can seem unstable, most of all where that element is among its competing phases.", "r²SCAN can give a metal moments that are too large, or that the real one lacks, and can choose the wrong order."], "structure": {"cell": {"a": 4.509, "c": 13.221}, "sites": [["Ta", "4e", 0, 0, 0.2496], ["Ta", "8g", 0, 0.5, 0.1176], ["Mo", "2a", 0, 0, 0], ["Fe", "2b", 0, 0, 0.5]], "relaxed_in": "r²SCAN", "starting_structure": "a calculated one from the Alexandria database"}, "values": {"plasma_frequency_eV": 5.02, "rms_fermi_velocity_1e5_m_per_s": 4.84, "resistivity_times_mean_free_path_1e-16_ohm_m2": 10.2, "lowest_plasma_frequency_eV": 3.73, "highest_plasma_frequency_eV": 5.56, "resistivity_times_mean_free_path_along_best_axis_1e-16_ohm_m2": 8.36, "resistivity_times_mean_free_path_along_worst_axis_1e-16_ohm_m2": 18.3}, "ground_state": {"method": "r²SCAN", "program": "dft", "energy_above_hull_meV_per_atom": 37, "magnetic_order": "antiferromagnetic"}, "notes_on_the_results": {"notes": ["The plasma frequency is 5.56 eV in the ab plane and 3.73 along c, with a root mean square of 5.02. On their own k-mesh, these sums have 0.69 states per eV and atom at the Fermi level.", "The resistivity times λ is 8.36 × 10⁻¹⁶ Ω m² in the ab plane and 18.3 along c, with a harmonic mean of 10.2."]}, "run_times": {"this_property": ["r²SCAN single point with band energies, 8 runs (16 atoms, 400 k-points, spin-polarised): from 58 s (bands at 60 k-points) to 1.8 min (bands at 320 k-points) on 16 vCPUs (AMD EPYC), summing to 10 min.", "BoltzTraP2, band interpolation and Boltzmann transport, 4 runs (16 atoms): from 6 s (28 bands, 60 irreducible k-points) to 14 s (32 bands, 872 irreducible k-points) on 4 vCPUs (AMD EPYC), summing to 36 s.", "Together these used 2.8 vCPU-hours."]}}